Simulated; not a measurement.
{"formula": "PrOs4As12", "space_group": "Im-3", "property": "Mössbauer parameters", "of": {"nucleus": "189Os"}, "method": {"name": "r²SCAN", "program": "our DFT code", "known_error": "These runs use's own PAW data, which differ from the ground state's."}, "notes": ["The parameters are for atoms at rest. Velocities are for the γ ray of 36.2 keV. The coupling is eQVzz, for the ground level's tabulated quadrupole moment Q of +860 mb (Stone, IAEA, INDC(NDS)-0833, 2021).", "The isomer shift is against a source of ¹⁸⁹Ir, from the density at the nucleus by a straight line that is fitted to the measured shifts of 5 sites. So few sites, none of them in an alloy, make the known error itself unsure, and three of them are complex ions, which we calculated in salts of our own choice. We haven't compared this nucleus's calculated couplings with measured ones. Any hyperfine field from the 4f moments of Pr is left out.", "Spin–orbit coupling is left out, which can move the gradients at and beside Os. In our tests it moved some heavy elements' by next to nothing, and Bi's in Bi₂Se₃ by over half.", "The remaining notes are on the crystal's structure and ground state.", "Pr is calculated as trivalent, with its 4f electrons held in the core, so their moment and levels are left out. Its PAW file is pslibrary's, regenerated with an added f projector that was set by agreement with VASP.", "The ground state's values with spin–orbit coupling are our DFT code's without it, plus the changes that VASP finds in r²SCAN, since our DFT code can't add it with our PAW files that hold 4f electrons in the core."], "values": {"sites": {"Os": {"isomer_shift_mm_per_s": 0.43, "quadrupole_coupling_mm_per_s": 10.63, "Vzz_1e21_V_per_m2": 14.9, "asymmetry": 0, "Vzz_axis": "along ⟨111⟩"}}}, "structure": {"cell": {"a": 8.572}, "sites": [["Pr", "2a", 0, 0, 0], ["Os", "8c", 0.25, 0.25, 0.25], ["As", "24g", 0, 0.149, 0.3486]], "relaxed_in": "r²SCAN", "starting_structure": "a calculated one from the Open Quantum Materials Database"}, "ground_state": {"method": "r²SCAN", "program": "our DFT code", "energy_above_hull_meV_per_atom": 0, "magnetic_order_without_4f_moments": "none"}, "notes_on_the_results": {"notes": ["By Löwdin's projections in our DFT code, Os's d orbitals hold 7.19 electrons, and dxy + dx²−y² − (dxz + dyz)/2 − dz² is +0.04, with z along the axis of Vzz. These counts move charge from anions to cations, so they compare only between sites with like neighbours, and to about 0.03 electron. A positive imbalance makes Vzz more positive, but uneven p orbitals, which aren't counted, often outweigh it."]}, "run_times": {"this_property": ["Our DFT code, r²SCAN single point with electric field gradients (17 atoms, 9×9×9 k-mesh): 74 s on 4 vCPUs (Intel Xeon).", "Our DFT code, r²SCAN single point with electric field gradients on a coarser k-mesh as a check (17 atoms, 256 k-points): 40 s on 4 vCPUs (Intel Xeon).", "Our DFT code, r²SCAN single point (17 atoms, 256 k-points): 33 s on 4 vCPUs (AMD EPYC).", "Together these used 9.8 vCPU-minutes."]}}